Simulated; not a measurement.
{"formula": "YBi2O4At", "space_group": "P4/mmm", "property": "refractive index and optical absorption", "method": {"name": "r²SCAN by independent particles, moved to HSE06's gap, without excitons, local fields, phonons or spin–orbit coupling", "program": "dft", "known_error": "In our test on PbTe, whose gap spin–orbit coupling nearly closes, this method falsely made it a solar cell of 28% efficiency."}, "notes": ["If p, d or f levels of Bi and At form a band edge, spin–orbit coupling mixes them, which can shrink the spread between polarisations.", "The onsets share the error of HSE06's gap. In our tests on 56 compounds of Tl, Pb or Bi, HSE06 without spin–orbit coupling missed the measured gap by 0.5 eV on average, and was usually too wide.", "The remaining notes are on the crystal's structure and ground state.", "Nearly all the compounds of At from which the hull is built are copies of like elements' compounds, so a missing competing phase is likelier than usual.", "Spin–orbit coupling, left out unless a result names it, is strong in At. In our r²SCAN tests it raised four astatides' formation energies by 0.2 eV per At atom, lowered KAtF₄'s by as much, and narrowed the astatides' gaps by up to 0.9 eV.", "The ground state's two gaps alone don't show whether spin–orbit coupling has inverted the bands.", "With spin–orbit coupling a gap in r²SCAN is usually too narrow, unless the bands are inverted, so it needn't be nearer the real one than the gap without."], "caution": "Some of these results are doubtful; see the notes after them.", "structure": {"cell": {"a": 3.924, "c": 9.844}, "sites": [["Y", "1a", 0, 0, 0], ["Bi", "2h", 0.5, 0.5, 0.2496], ["O", "4i", 0, 0.5, 0.1392], ["At", "1b", 0, 0, 0.5]], "relaxed_in": "r²SCAN", "starting_structure": "a guess, made by putting other elements into another crystal's structure, with its cell estimated from like compounds, by learned potentials and a fit to DFT's volumes"}, "values": {"refractive_index_at_long_wavelengths": 2.55, "electronic_permittivity": 6.51, "refractive_index_at_589_nm": 2.83, "refractive_index_at_589_nm_by_polarisation": {"across c": 2.91, "along c": 2.65}, "birefringence_at_long_wavelengths": 0.126, "birefringence_at_589_nm": 0.265, "abbe_number": null, "onset_of_direct_absorption_at_1_per_μm_eV": 1.88, "onset_above_band_gap_eV": 0.65, "onset_of_direct_absorption_at_10_per_μm_eV": 3.2, "direct_absorption_at_589_nm_per_μm": 3.5, "efficiency_of_an_ideal_solar_cell_0.5_μm_thick_by_direct_absorption_percent": 14.4}, "ground_state": {"method": "r²SCAN", "program": "dft", "energy_above_hull_meV_per_atom": 0, "magnetic_order": "none"}, "notes_on_the_results": {"notes": ["Spin–orbit coupling takes much of HSE06's least direct gap, so this spectrum, which lacks it, may be far from the real one.", "Every transition is moved up by 0.35 eV, which makes the least direct gap 1.85 eV, as in HSE06. The band gap in HSE06 is 1.23 eV, and without phonons nothing is absorbed between the two.", "The transition across r²SCAN's least direct gap, at Γ, is allowed: its Kane energy 2|p|²/m is 5.16 eV, as a mean over polarisations (7.7 across c and 0.00 along c). That is summed over the 2 transitions within about 0.03 eV of the lowest.", "Some polarisation reaches 1 per μm at 1.86 eV, and at 2.66 eV all of them do, a spread of 0.80 eV. By axis, it is first reached at 1.86 eV across c and 2.66 eV along c.", "Up to 9 eV, the mean ε₂, smoothed by 0.1 eV, has a peak of 11 at 5.7 eV.", "Light of 589 nm lies above the direct gap, so the index there is the real part of a complex one, which we haven't tested and which can change fast with the wavelength. The mean index doesn't rise from 656 nm to 486, where it is 2.85 and 2.79, so it has no Abbe number.", "Sunlight (AM1.5G) offers 38.8 mA/cm² above the band gap of 1.23 eV, of which a film 500 nm thick on a mirror, with no reflection at its front, absorbs 17.2 by direct transitions. With only the radiative loss of a perfect absorber with that gap, a film's efficiency would be 14.4%. With so indirect a gap a real film also absorbs with a phonon's help, as silicon does, and could be far more efficient.", "Spin–orbit coupling, which is left out, narrows the least direct gap by 1.22 eV, and may move the onsets by as much. The absorption at 589 nm could then be much stronger. A solar cell's efficiency could be far from this one.", "Spin–orbit coupling may invert these bands, which would make this spectrum's edge false.", "The remaining notes are on the crystal's structure and ground state.", "At its size, the gap in r²SCAN is typically 20 to 40% too narrow, by our tests, and can be under half the real one."]}, "run_times": {"this_property": ["HSE06 single point with band energies (8 atoms, 147 k-points, bands at 4 k-points): 22 s on 16 vCPUs (Intel Xeon).", "r²SCAN single point with independent-particle optics, 2 runs (8 atoms, 200 k-points): 10 s (1 k-point for the optics, 19 empty bands) and 70 s (36 empty bands, k·p interpolation between the k-points) on 4 vCPUs (AMD EPYC).", "Together these used 11 vCPU-minutes."]}}